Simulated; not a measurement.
{"material": "amorphous SiO₂/largely crystalline HfO₂ with an oxide layer of 75% W and 25% Rb", "family": "dipole layers between amorphous silica and largely crystalline hafnia", "design": {"dopant": "W", "codopant": "Rb", "share": 25}, "added_cations_1e14_per_cm2": {"Rb": 1.81, "W": 5.44}, "method": "Learned potentials made this structure. NEP89 quenched the two films, and PET-MAD relaxed them, and then, with every mass set to 25 u, melted the middle of the stack at 5000 K, held it at 3200 K for 4.5 ps, cooled it to 1400 K in 9 ps and then to 100 K, and relaxed it. r²SCAN at 500 eV (PAW, Γ point, dipole correction) then relaxed it for up to 12 steps, towards 0.12 eV/Å. Atoms tagged 0 stayed where the potentials put them, and those tagged 2 moved as one body. The undoped stacks' and crystalline oxides' values were calculated beforehand in the DFT code, with the same PAW files. A threshold shift is the vacuum step of a blank, which is the same stack with a layer of HfO₂, less this stack's.", "check_against_measurements": "This method missed its check: for six elements, differences between mean shifts were 0.32 V off, where 0.25 was allowed and predicting no change gives 0.44. That supports a large change's direction, and not its size. The other quantities are unchecked. No measured shift was compared for Rb. No measured shift was compared for W.", "limits": "There is no silicon channel, gate metal or fixed charge, and the layer was put at the interface by hand. The potentials have no explicit long-range electrostatics. PET-MAD's energies favour large dipoles more than r²SCAN's do, so it probably exaggerates differences between layers. The slab's free faces can set its gap. The melt's height is fixed by an assumed volume for each oxide, which the added thickness mostly repeats.", "note": "This is one small glass. Its step scatters from glass to glass by 0.6 to 1.2 V, depending on the layer, so only the mean of many is a prediction. A state's shares are as the DFT code divides it among the atoms, and another division would give other shares.", "zero_of_the_shifts": "The blank only adds HfO₂ to HfO₂, which should shift nothing, yet its vacuum step lies 0.26 ± 0.05 V from that of the stack with no layer, for an unknown cause. So the zero of these shifts is unsure by about that much, and those from the blank were mostly more negative than the measured ones.", "threshold_shift_of_all_cells_V": {"mean": -0.943, "standard_error": 0.091, "cells": 125, "mean_from_the_stack_with_no_layer": -0.665}, "r2SCAN": {"vacuum_step_hafnia_less_silica_eV": -0.135, "slab_gap_eV": 2.673, "highest_filled_state_shares": {"Si": 0.0, "O": 0.95, "Hf": 0.05, "W": 0.0, "Rb": 0.0}, "lowest_empty_state_shares": {"Si": 0.0, "O": 0.41, "Hf": 0.03, "W": 0.57, "Rb": 0.0}, "threshold_shift_V": -1.66, "largest_force_left_eV_per_angstrom": 0.112, "dopants": {"Rb": {"effective_coordination_number": 4.81, "oxygen_bond_angstrom": 2.841, "share_of_its_oxygens_on_Si": 0.38, "share_of_its_oxygens_on_Hf": 0.31}, "W": {"effective_coordination_number": 4.47, "oxygen_bond_angstrom": 1.843, "share_of_its_oxygens_on_Si": 0.0, "share_of_its_oxygens_on_Hf": 0.69}}, "Si_O_Si_bridges": 47, "oxygens_on_one_Si": 2, "O_O_bonds": 0}, "structure_from_the_learned_potentials": {"cell_angstrom": [10.5, 10.5, 30.0], "elements": "Si O O Si O O Si O O O O O O O O O O O Si Si O Si O O O O Si Si O O Si O O Si Si O Si O Si Si O O O O Si Si O O O O O O O Si Si O O O Si Si Si O O Si O O O Si O O O Si O O O O Hf O O O O Hf O O O O Hf O O O O O O Hf O Hf O O Hf O O O O Hf Hf Hf Hf Hf O Hf Hf Hf Hf O Hf Hf Hf O Hf O O O O Hf O Hf O O O O O O O O O O Hf O O Hf O Hf O O O O O O O W O O O O W O O O Rb O W O Rb O W O O W W O O", "tags": "001001101000110110010000100110111011001001111000011011011100100101110101111211211112112222121222212212221121211121221122111221112212122211222112111111111111111111111111111", "positions_angstrom": [[9.808, 4.388, 5.938], [6.827, 3.411, 7.731], [9.88, 6.139, 11.717], [0.954, 9.727, 6.385], [6.502, 7.398, 5.389], [4.918, 6.709, 9.798], [2.989, 4.496, 9.105], [2.878, 5.903, 8.294], [8.744, 7.495, 9.72], [0.759, 0.532, 5.399], [5.803, 4.938, 5.941], [9.678, 7.114, 7.393], [5.392, 5.553, 12.157], [4.362, 1.046, 11.538], [9.866, 4.404, 7.552], [3.026, 8.328, 9.187], [9.55, 1.706, 11.43], [4.779, 7.23, 7.226], [6.358, 0.833, 6.373], [8.716, 0.341, 11.136], [8.28, 4.0, 5.543], [10.03, 7.358, 5.83], [0.396, 3.266, 5.445], [7.738, 0.859, 7.272], [6.4, 4.429, 10.065], [0.888, 8.255, 5.704], [6.811, 3.658, 6.135], [10.181, 7.015, 10.378], [2.509, 9.859, 11.258], [4.859, 0.7, 7.089], [0.114, 4.505, 8.953], [3.189, 7.282, 11.636], [5.98, 2.902, 12.171], [3.263, 0.778, 7.523], [5.825, 3.383, 8.966], [3.316, 4.818, 10.686], [3.914, 7.117, 8.569], [10.159, 9.804, 7.407], [5.869, 1.553, 11.225], [6.037, 6.415, 6.584], [4.265, 3.652, 8.55], [0.071, 3.682, 12.552], [5.916, 1.929, 9.655], [1.561, 3.746, 8.967], [4.221, 6.105, 11.147], [0.844, 1.93, 6.25], [7.196, 6.24, 7.743], [6.655, 10.052, 5.392], [10.175, 5.834, 5.263], [1.8, 1.862, 11.412], [0.45, 6.029, 9.359], [2.39, 1.992, 6.813], [0.767, 8.151, 10.702], [2.926, 0.84, 10.779], [7.415, 8.677, 5.786], [9.26, 9.8, 12.262], [9.589, 4.019, 10.119], [3.11, 0.94, 9.162], [9.21, 0.554, 7.919], [8.287, 7.394, 8.161], [0.392, 2.066, 12.26], [6.299, 2.237, 5.528], [8.869, 8.301, 5.142], [2.372, 8.369, 10.694], [10.222, 1.77, 7.45], [7.974, 4.519, 12.222], [7.109, 0.555, 11.467], [6.447, 4.384, 11.674], [7.6, 8.695, 7.428], [8.948, 0.202, 9.508], [2.43, 9.941, 7.053], [9.513, 4.557, 11.653], [6.025, 0.304, 21.129], [0.237, 3.108, 16.612], [9.444, 2.812, 20.732], [6.208, 9.008, 24.847], [8.217, 0.267, 17.106], [7.895, 9.42, 19.975], [2.71, 9.011, 24.849], [6.97, 2.651, 20.125], [9.242, 4.448, 18.454], [9.864, 10.078, 14.218], [10.217, 0.592, 16.259], [4.454, 6.605, 22.844], [9.462, 8.612, 17.427], [2.649, 7.853, 20.949], [4.453, 2.608, 24.421], [9.706, 6.569, 24.806], [0.956, 9.33, 23.036], [2.706, 3.756, 24.858], [2.384, 1.516, 16.718], [6.204, 1.315, 24.792], [8.184, 10.249, 15.112], [2.707, 10.445, 23.315], [0.949, 1.36, 22.836], [6.208, 10.446, 23.319], [4.452, 1.355, 22.835], [4.532, 2.827, 19.332], [9.708, 10.449, 23.322], [9.708, 9.013, 24.853], [9.456, 5.584, 21.139], [4.457, 9.328, 23.03], [7.957, 1.359, 22.839], [4.458, 7.862, 24.425], [0.644, 1.748, 20.772], [8.152, 0.982, 20.389], [0.954, 2.607, 24.426], [7.983, 4.371, 20.202], [6.201, 3.756, 24.848], [0.874, 6.791, 20.738], [8.123, 7.582, 20.952], [2.877, 4.059, 19.572], [7.959, 7.862, 24.426], [6.666, 0.757, 18.551], [6.205, 5.196, 23.324], [2.705, 5.197, 23.331], [4.456, 6.758, 20.665], [1.101, 2.879, 18.818], [0.957, 7.864, 24.43], [9.704, 1.317, 24.796], [9.989, 8.117, 21.03], [2.702, 0.035, 21.217], [6.042, 8.022, 20.944], [9.706, 5.199, 23.332], [7.96, 6.608, 22.843], [2.582, 9.311, 19.494], [9.845, 0.277, 21.271], [2.547, 2.637, 20.985], [7.957, 4.082, 23.038], [7.96, 9.33, 23.033], [7.518, 2.151, 16.782], [2.707, 6.568, 24.802], [8.141, 6.601, 16.042], [2.702, 1.314, 24.786], [0.956, 4.083, 23.044], [6.21, 6.566, 24.796], [5.874, 9.496, 19.473], [9.328, 1.054, 18.621], [4.452, 4.079, 23.033], [7.955, 2.61, 24.425], [9.704, 3.758, 24.858], [4.215, 1.391, 20.751], [2.875, 5.323, 21.192], [0.952, 6.61, 22.848], [2.518, 4.536, 17.399], [0.433, 1.217, 13.623], [1.142, 7.816, 18.879], [4.997, 2.903, 16.819], [1.287, 0.514, 19.193], [3.769, 5.875, 16.995], [1.648, 9.616, 17.304], [4.238, 5.282, 15.443], [4.161, 0.136, 19.173], [1.08, 5.225, 19.388], [6.2, 2.689, 18.044], [4.314, 8.179, 19.104], [0.368, 8.549, 15.173], [0.308, 6.141, 16.89], [3.448, 2.786, 14.487], [7.911, 6.699, 19.049], [0.888, 1.314, 17.504], [6.878, 9.0, 17.449], [8.406, 3.977, 15.04], [6.391, 5.383, 21.126], [7.29, 7.218, 17.405], [6.799, 4.353, 18.32], [4.185, 5.569, 18.957], [0.35, 4.531, 17.779], [0.618, 8.147, 16.992], [2.682, 7.215, 16.67], [5.628, 6.634, 17.172]]}, "structure_after_r2SCAN": {"cell_angstrom": [10.5, 10.5, 30.0], "elements": "Si O O Si O O Si O O O O O O O O O O O Si Si O Si O O O O Si Si O O Si O O Si Si O Si O Si Si O O O O Si Si O O O O O O O Si Si O O O Si Si Si O O Si O O O Si O O O Si O O O O Hf O O O O Hf O O O O Hf O O O O O O Hf O Hf O O Hf O O O O Hf Hf Hf Hf Hf O Hf Hf Hf Hf O Hf Hf Hf O Hf O O O O Hf O Hf O O O O O O O O O O Hf O O Hf O Hf O O O O O O O W O O O O W O O O Rb O W O Rb O W O O W W O O", "tags": "001001101000110110010000100110111011001001111000011011011100100101110101111211211112112222121222212212221121211121221122111221112212122211222112111111111111111111111111111", "positions_angstrom": [[9.808, 4.388, 5.938], [6.827, 3.411, 7.731], [9.911, 6.155, 11.706], [0.954, 9.727, 6.385], [6.502, 7.398, 5.389], [4.912, 6.705, 9.794], [2.99, 4.5, 9.108], [2.878, 5.903, 8.294], [8.747, 7.498, 9.714], [0.759, 0.532, 5.399], [5.803, 4.938, 5.941], [9.678, 7.114, 7.393], [5.396, 5.57, 12.144], [4.336, 1.102, 11.523], [9.866, 4.404, 7.552], [3.035, 8.336, 9.179], [9.493, 1.732, 11.378], [4.779, 7.23, 7.226], [6.358, 0.833, 6.373], [8.68, 0.351, 11.091], [8.28, 4.0, 5.543], [10.03, 7.358, 5.83], [0.396, 3.266, 5.445], [7.738, 0.859, 7.272], [6.397, 4.446, 10.047], [0.888, 8.255, 5.704], [6.811, 3.658, 6.135], [10.191, 7.035, 10.371], [2.522, 9.874, 11.244], [4.859, 0.7, 7.089], [0.119, 4.525, 8.947], [3.184, 7.294, 11.626], [5.993, 2.925, 12.144], [3.263, 0.778, 7.523], [5.826, 3.389, 8.966], [3.316, 4.824, 10.686], [3.914, 7.117, 8.569], [10.159, 9.804, 7.407], [5.856, 1.571, 11.219], [6.037, 6.415, 6.584], [4.265, 3.652, 8.55], [0.07, 3.683, 12.496], [5.916, 1.939, 9.648], [1.56, 3.758, 8.954], [4.216, 6.118, 11.152], [0.844, 1.93, 6.25], [7.196, 6.24, 7.743], [6.655, 10.052, 5.392], [10.175, 5.834, 5.263], [1.763, 1.891, 11.292], [0.457, 6.049, 9.345], [2.39, 1.992, 6.813], [0.777, 8.173, 10.669], [2.914, 0.856, 10.756], [7.415, 8.677, 5.786], [9.266, 9.76, 12.11], [9.576, 4.054, 10.094], [3.123, 0.934, 9.146], [9.21, 0.554, 7.919], [8.287, 7.394, 8.161], [0.367, 2.073, 12.169], [6.299, 2.237, 5.528], [8.869, 8.301, 5.142], [2.38, 8.384, 10.685], [10.222, 1.77, 7.45], [7.975, 4.563, 12.182], [7.08, 0.554, 11.449], [6.448, 4.409, 11.657], [7.6, 8.695, 7.428], [8.916, 0.203, 9.476], [2.43, 9.941, 7.053], [9.515, 4.583, 11.63], [6.016, 0.384, 20.785], [0.214, 3.131, 16.3], [9.432, 2.902, 20.407], [6.189, 9.075, 24.503], [8.178, 0.306, 16.831], [7.871, 9.488, 19.614], [2.691, 9.077, 24.505], [6.977, 2.728, 19.739], [9.231, 4.514, 18.103], [9.865, 10.055, 14.067], [10.183, 0.595, 15.968], [4.435, 6.672, 22.501], [9.463, 8.652, 17.139], [2.618, 7.906, 20.611], [4.434, 2.674, 24.077], [9.687, 6.636, 24.462], [0.937, 9.396, 22.692], [2.687, 3.823, 24.514], [2.349, 1.533, 16.412], [6.185, 1.381, 24.448], [8.14, 10.215, 14.868], [2.688, 10.512, 22.972], [0.93, 1.426, 22.492], [6.189, 10.512, 22.975], [4.433, 1.421, 22.491], [4.529, 2.874, 19.0], [9.689, 10.516, 22.978], [9.689, 9.079, 24.51], [9.435, 5.656, 20.785], [4.438, 9.394, 22.686], [7.938, 1.425, 22.496], [4.439, 7.928, 24.082], [0.612, 1.828, 20.449], [8.12, 1.045, 20.082], [0.935, 2.674, 24.082], [7.973, 4.452, 19.844], [6.182, 3.823, 24.505], [0.827, 6.843, 20.409], [8.088, 7.652, 20.616], [2.874, 4.111, 19.238], [7.94, 7.928, 24.082], [6.612, 0.819, 18.224], [6.186, 5.263, 22.981], [2.686, 5.263, 22.987], [4.422, 6.822, 20.319], [1.097, 2.917, 18.486], [0.938, 7.93, 24.087], [9.685, 1.384, 24.452], [9.959, 8.181, 20.68], [2.693, 0.086, 20.876], [6.013, 8.095, 20.608], [9.687, 5.266, 22.988], [7.941, 6.674, 22.5], [2.564, 9.361, 19.162], [9.824, 0.354, 20.928], [2.536, 2.691, 20.644], [7.938, 4.148, 22.695], [7.942, 9.397, 22.689], [7.472, 2.167, 16.436], [2.688, 6.635, 24.458], [8.116, 6.731, 15.679], [2.683, 1.381, 24.443], [0.937, 4.15, 22.7], [6.191, 6.632, 24.452], [5.839, 9.553, 19.132], [9.304, 1.13, 18.304], [4.433, 4.145, 22.69], [7.936, 2.677, 24.082], [9.685, 3.825, 24.514], [4.191, 1.442, 20.416], [2.877, 5.375, 20.848], [0.933, 6.677, 22.504], [2.493, 4.582, 17.056], [0.474, 1.183, 13.48], [1.127, 7.811, 18.553], [4.959, 2.987, 16.489], [1.256, 0.556, 18.881], [3.749, 5.91, 16.634], [1.639, 9.634, 17.001], [4.168, 5.324, 15.064], [4.129, 0.189, 18.837], [1.053, 5.242, 19.074], [6.17, 2.745, 17.702], [4.286, 8.228, 18.756], [0.373, 8.509, 14.879], [0.306, 6.164, 16.544], [3.37, 2.807, 14.239], [7.867, 6.742, 18.713], [0.856, 1.342, 17.204], [6.828, 9.038, 17.144], [8.374, 4.109, 14.944], [6.382, 5.448, 20.77], [7.25, 7.266, 17.066], [6.784, 4.413, 17.929], [4.16, 5.62, 18.606], [0.356, 4.564, 17.457], [0.611, 8.156, 16.711], [2.685, 7.262, 16.322], [5.596, 6.673, 16.796]]}, "run_times": ["melt and quench of 2 cells with the learned potential PET-MAD, 64 runs (171 atoms): 2,789 to 5,677 s each on 4 vCPUs (AMD EPYC, Intel Xeon).", "r²SCAN relaxation, 128 runs (171 atoms): 146 to 1,477 s each on 16 vCPUs (AMD EPYC, Intel Xeon).", "HSE06 single point, 4 runs (171 atoms): 483 to 1,180 s each on 16 vCPUs (AMD EPYC, Intel Xeon)."]}